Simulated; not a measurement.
{"formula": "Nb6MnIn", "space_group": "Pm-3", "property": "magnetocrystalline anisotropy and orbital moments", "method": {"name": "r²SCAN with spin–orbit coupling, by second variation with a local stand-in for r²SCAN's exchange–correlation kernel in the spins' response", "program": "dft", "known_error": "We haven't tested its orbital moments against measurements."}, "notes": ["Orbital moments are means over a site's atoms, within atomic spheres, in second variation, and positive where parallel to the atom's spin.", "The finest k-mesh has 250 points, with 88 empty bands and a smearing of 0.1 eV.", "The remaining notes are on the crystal's structure and ground state.", "r²SCAN can give a metal moments that are too large, or that the real one lacks, and can choose the wrong order."], "values": {"anisotropy_constant_MJ_per_m3": null, "orbital_moments_μB": {"spins along a": {"Nb": -0.012, "Mn": -0.004}}}, "structure": {"cell": {"a": 5.238}, "sites": [["Nb", "6f", 0.2419, 0, 0.5], ["Mn", "1a", 0, 0, 0], ["In", "1b", 0.5, 0.5, 0.5]], "relaxed_in": "r²SCAN", "starting_structure": "a calculated one from the Alexandria database"}, "ground_state": {"method": "r²SCAN", "program": "dft", "energy_above_hull_meV_per_atom": 9, "magnetic_order": "ferrimagnetic"}, "notes_on_the_results": {"notes": ["Spin–orbit coupling is added to the collinear state by second variation. In r²SCAN the spin moments within atomic spheres are Nb −0.26, Mn 3.38 μB.", "The crystal and its order are cubic, so to second order in the coupling no direction is favoured. The fourth-order constant that is left isn't calculated. In a metal it is usually some hundredths of a MJ/m³, but can be much more where an atom has a large orbital moment."]}, "run_times": {"this_property": ["r²SCAN single point with force-theorem magnetic anisotropy (8 atoms, 250 k-points, spin-polarised): 28 s on 4 vCPUs (AMD EPYC)."]}}